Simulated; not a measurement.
{"formula": "Hf2Co3Al", "space_group": "P6_3/mmc", "property": "magnetocrystalline anisotropy and orbital moments", "method": {"name": "r²SCAN with spin–orbit coupling, in the projected form, by second variation, summed by tetrahedra, without the spins' canting", "program": "dft", "known_error": "On 20 ferromagnetic metals in our tests, given their measured structures and orders, it had the measured easy direction for 16 and the anisotropy constant within a factor of two for 10, but another order can reverse its sign. r²SCAN has no unique form for spins that can tilt. On 60 random magnets with small cells, in the DFT code but with smearing, older PAW data and coarser k-meshes, the spin–orbit part in its multicollinear form, which we trust less, differed from the projected form's by a median of 21%, and had the other sign for 6."}, "notes": ["With so heavy an element, second variation can be a third off a self-consistent result.", "The anisotropy is for 0 K, and includes the dipolar energy. We haven't tested the orbital moments against measurements.", "The remaining notes are on the crystal's structure and ground state.", "r²SCAN puts the magnetic metals Cr, Fe and Co too low in energy beside many of their compounds, so one that has been made can seem unstable, most of all where that element is among its competing phases."], "caution": "The crystal's structure or ground state is in some doubt; see the notes after the results.", "values": {"anisotropy_constant_MJ_per_m3": 0.21, "anisotropy_energy_meV_per_magnetic_atom": 0.11, "easy_axis": "a", "hard_axis": "c", "direction_is_clear_of_the_k_point_error": true, "orbital_moments_μB": {"spins along a": {"Co": 0.027}, "spins along [120]": {"Co": 0.032}}}, "structure": {"cell": {"a": 5.029, "c": 7.593}, "sites": [["Hf", "4f", "1/3", "2/3", 0.0599], ["Co", "6h", 0.8279, 0.6558, 0.25], ["Al", "2a", 0, 0, 0]], "relaxed_in": "r²SCAN", "starting_structure": "a calculated one from the Alexandria database"}, "ground_state": {"method": "r²SCAN", "program": "dft", "energy_above_hull_meV_per_atom": 141, "magnetic_order": "antiferromagnetic", "kind_of_order_is_decided_in_this_method": false}, "notes_on_the_results": {"notes": ["In the calculated order, spins are parallel out to 4.75 Å, and opposed in all of the Co–Co pairs at 4.84 Å and in 2/3 at 5.03 Å. That leaves out the Co atoms with smaller moments. The real crystal's pattern can be another.", "Spin–orbit coupling is added to the collinear state by second variation. In r²SCAN the spin moments within atomic spheres are Co ±0.61 and ±0.30 μB.", "The easiest direction is a. Spins along [120] cost 0.111 meV per magnetic atom more, and along c, the hardest, 0.263. The barrier between the first two is K = 0.215 MJ/m³, to within about 0.057 from the k-points and how they are summed. The order has less symmetry than the crystal, and this is for the domain whose spins are reversed by the shortest step along [110] and kept by that along a.", "In meV per magnetic atom, the energy along [120] less that along a is made of +0.050 from spin–orbit coupling in second variation with smearing, +0.059 from removing the smearing and +0.002 from the dipolar fields between the atoms (without a sample's shape). Half the change in each element's spin–orbit energy is Hf −0.031, Co +0.074, Al +0.000. That splits what two elements cause together equally between them, and would add up to the first part if second order were exact. The shares leave out what removing the smearing adds, so they are at best a rough guide to which element causes the anisotropy.", "Orbital moments are means over a site's atoms, projected on orthogonalised (Löwdin) atomic orbitals, in second variation, and positive where parallel to the atom's spin.", "The dipolar part is summed over the spin density of the run without spin–orbit coupling. It leaves out each atom's field on itself, taking an atom to be all the points that lie nearest to it.", "In its projected form, r²SCAN sees the spin density only along the direction that is being tested, so a tilt of the spins away from that direction has no exchange field. Symmetry lets the spins cant when they lie along some of these directions. The projected form leaves out the energy of that canting, which can exceed the whole anisotropy, and reverse its sign.", "The moments in this calculation differ from the ground state's by up to 0.12 μB, so it may be in another electronic state, with another anisotropy.", "The finest k-mesh has 3,456 points. The directions' energies are summed on it by tetrahedra, which have no smearing but converge more slowly with the k-mesh. The density, the spin and orbital moments and the elements' shares have a Gaussian smearing of 0.1 eV. The PAW data and the cutoff, of 561 eV, are the defaults of the DFT code.", "The remaining notes are on the crystal's structure and ground state.", "The magnetic order is undecided, since the lowest states are too close to rank with confidence. DFT often gives a metal weak moments that the real one lacks, so this one's may not be real."]}, "run_times": {"this_property": ["r²SCAN single point (24 atoms, 128 k-points, spin-polarised): 46 s on 16 vCPUs (Intel Xeon).", "NumPy and SciPy, dipolar sum over the spin density: 7 s on 16 vCPUs (Intel Xeon).", "r²SCAN single point with force-theorem magnetic anisotropy, continued from the converged state, 2 runs (24 atoms, 128 k-points, spin-polarised): 8.3 min (1,024-point k-mesh for the non-self-consistent bands) and 18 min (3,456-point k-mesh for the non-self-consistent bands) on 16 vCPUs (Intel Xeon).", "Together these used 7.3 vCPU-hours."]}}